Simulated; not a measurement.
{"formula": "C26H34O8", "space_group": "P1", "property": "relaxed structure and formation energy", "method": {"name": "r²SCAN+rVV10", "program": "dft", "known_error": "On molecular and organic crystals with hydrogen in our tests, none with a Hubbard U, it put 14 formation energies 0.1 eV per atom below their measured enthalpies, and made volumes 5% too small, on average. Its competing phases and elements may have used any of our builds. Put on one zero, their energies agreed within 0.13 meV per atom in nine of ten, but about one magnetic run in fifty ended in another state."}, "notes": ["The hull is built from a list of measured and predicted phases of these elements, in the same method. Most of those were relaxed by a learned potential and then loosely by DFT, which in a few left the potential's cell as it was.", "The formation energy leaves out zero-point energy, which matters with so much hydrogen.", "The cohesive energy is relative to free atoms, and not to free molecules.", "An organic compound can lie far above the hull and still keep, since its bonds change only over high barriers.", "The groups are judged by their atoms' distances, and leave out bonds to metals.", "A label such as C1 counts that element's sites, in the structure's order.", "The formation energy is relative to graphite, H₂ molecules and O₂ molecules.", "Our list of phases has no other structure of this formula, so none was compared.", "In a crystal of molecules, the gap in r²SCAN+rVV10 was typically 35 to 45% narrower than by G₀W₀ in our tests."], "caution": "Some of these results are doubtful; see the notes after them.", "values": {"formation_energy_eV_per_atom": -0.279, "energy_above_hull_meV_per_atom": 182, "cohesive_energy_eV_per_atom": 4.73, "band_gap_eV": 3.14, "gap_is_direct": true, "least_direct_gap_eV": 3.14, "density_g_per_cm3": 1.4, "volume_Å3_per_atom": 8.26, "magnetic_order": "none", "covalent_groups_of_non_metals_per_formula_unit": {"C26H34O8": 1}, "dimensions_of_bonding": 0, "is_polar": true, "nearest_neighbours_Å": {"H–O": 0.97, "C–H": 1.08, "C–O": 1.2, "C–C": 1.33}, "neighbours": {"C1, C15, C18 and C24": "4 C at 1.53 to 1.57 Å", "C2": "1 H at 1.09 Å, 1 O at 1.41 Å and 2 C at 1.51 and 1.56 Å", "C3, C9 and C22": "1 O at 1.21 to 1.22 Å and 2 C at 1.50 to 1.53 Å", "C4, C5, C6, C13, C23 and C26": "3 H at 1.08 to 1.09 Å and 1 C at 1.53 to 1.55 Å", "C7": "3 H at 1.09 Å and 1 O at 1.45 Å", "C8, C11 and C17": "2 H at 1.09 to 1.10 Å (106 to 107° apart) and 2 C at 1.50 to 1.54 Å (C–C–C 113 to 115°)", "C10": "2 H at 1.08 Å (117° apart) and 1 C at 1.33 Å", "C12 and C16": "2 O at 1.20 to 1.34 Å (116 to 125° apart) and 1 C at 1.52 to 1.54 Å", "C14": "3 C (1 at 1.33, 1 at 1.51 and 1 at 1.53 Å)", "C19, C20 and C25": "1 H at 1.10 Å and 3 C at 1.51 to 1.57 Å", "C21": "1 O at 1.43 Å and 3 C (2 at 1.53 and 1 at 1.54 Å)", "H1, H2, H3, H4, H5, H6, H7, H8, H9, H10, H11, H13, H14, H15, H16, H17, H18, H19, H20, H21, H22, H23, H24, H25, H26, H27, H28, H29, H30, H31, H32, H33 and H34": "1 C at 1.08 to 1.10 Å", "H12": "1 O at 0.97 Å, facing 1 O at 1.99 Å (O–H···O 120°)", "O1, O3, O5, O7 and O8": "1 C at 1.20 to 1.22 Å", "O2": "1 H at 0.97 Å and 1 C at 1.41 Å", "O4 and O6": "2 C at 1.33 to 1.45 Å (114 to 122° apart)"}, "lowest_mixture_of_other_formulas": [{"formula": "H2O", "space_group": "R-3", "share_of_atoms": 0.353, "formation_energy_eV_per_atom": -1.067, "structure_is_from": "the Materials Project"}, {"formula": "CH4", "space_group": "I-43m", "share_of_atoms": 0.331, "formation_energy_eV_per_atom": -0.258, "structure_is_from": "the Materials Project"}, {"formula": "C", "share_of_atoms": 0.316}], "energy_above_that_mixture_meV_per_atom": 182}, "structure": {"cell": {"a": 6.318, "b": 6.881, "c": 13.759, "alpha": 104.61, "beta": 93.5, "gamma": 102.08}, "sites": [["C", "1a", 0, 0, 0], ["C", "1a", 0.0011, 0.2263, 0.0578], ["C", "1a", 0.0102, 0.241, 0.1695], ["C", "1a", 0.0346, 0.0626, 0.6624], ["C", "1a", 0.1606, 0.6722, 0.8225], ["C", "1a", 0.2295, 0.9723, 0.028], ["C", "1a", 0.3229, 0.6679, 0.5003], ["C", "1a", 0.562, 0.7881, 0.2757], ["C", "1a", 0.5842, 0.0128, 0.3272], ["C", "1a", 0.5957, 0.473, 0.7942], ["C", "1a", 0.6074, 0.7398, 0.1655], ["C", "1a", 0.6775, 0.8287, 0.5777], ["C", "1a", 0.7479, 0.3815, 0.3404], ["C", "1a", 0.7661, 0.6053, 0.8543], ["C", "1a", 0.7862, 0.1636, 0.312], ["C", "1a", 0.7583, 0.0373, 0.8508], ["C", "1a", 0.7948, 0.6273, 0.9665], ["C", "1a", 0.8215, 0.8726, 0.1471], ["C", "1a", 0.82, 0.1037, 0.1986], ["C", "1a", 0.8147, 0.8499, 0.0309], ["C", "1a", 0.8314, 0.9137, 0.6773], ["C", "1a", 0.8915, 0.7294, 0.7058], ["C", "1a", 0.9733, 0.1541, 0.387], ["C", "1a", 0.9464, 0.7461, 0.818], ["C", "1a", 0.9613, 0.9721, 0.8838], ["C", "1a", 1.0134, 0.8049, 0.1921], ["H", "1a", 0.0508, 0.6746, 0.1379], ["H", "1a", -0.0118, 0.2009, 0.6519], ["H", "1a", 0.1279, 0.2416, 0.3739], ["H", "1a", 0.1007, 0.0753, 0.8653], ["H", "1a", 0.0995, 0.9899, 0.5947], ["H", "1a", 0.1611, 0.9276, 0.2158], ["H", "1a", 0.1447, 0.5372, 0.7586], ["H", "1a", 0.161, 0.1059, 0.7265], ["H", "1a", 0.1928, 0.6274, 0.8911], ["H", "1a", 0.2296, 0.8126, 0.0237], ["H", "1a", 0.1667, 0.6134, 0.525], ["H", "1a", 0.2728, 0.4232, 0.1026], ["H", "1a", 0.2998, 0.7907, 0.8161], ["H", "1a", 0.2934, 0.0626, 0.1053], ["H", "1a", 0.3432, 0.0257, 0.979], ["H", "1a", 0.3161, 0.7854, 0.4606], ["H", "1a", 0.4003, 0.7026, 0.2826], ["H", "1a", 0.3776, 0.5405, 0.4523], ["H", "1a", 0.4722, 0.7597, 0.1182], ["H", "1a", 0.4771, 0.3772, 0.8264], ["H", "1a", 0.5709, 0.451, 0.7132], ["H", "1a", 0.6132, 0.5767, 0.1405], ["H", "1a", 0.6091, 0.3924, 0.2922], ["H", "1a", 0.6768, 0.7385, 0.3213], ["H", "1a", 0.6545, 0.5238, 0.9833], ["H", "1a", 0.6635, 0.8921, 0.0103], ["H", "1a", 0.6761, 0.1273, 0.1577], ["H", "1a", 0.7124, 0.4229, 0.4184], ["H", "1a", 0.893, 0.4931, 0.3338], ["H", "1a", 0.8489, 0.2626, 0.0345], ["H", "1a", 0.9397, 0.2216, 0.4635], ["H", "1a", 0.939, 0.573, 0.9854], ["H", "1a", 0.9735, 0.7541, 0.2589], ["H", "1a", 0.9895, -0.0018, 0.3828], ["O", "1a", 0.1679, 0.3549, 0.2264], ["O", "1a", 0.1786, 0.3682, 0.0385], ["O", "1a", 0.4544, 0.0704, 0.383], ["O", "1a", 0.4735, 0.7582, 0.5925], ["O", "1a", 0.6343, 0.1084, 0.9052], ["O", "1a", 0.7106, 1.0138, 0.7514], ["O", "1a", 0.7419, 0.8211, 0.4966], ["O", "1a", 0.9011, 0.5791, 0.6395]], "relaxed_in": "r²SCAN+rVV10", "before_relaxation": {"source": "a measured one from the Crystallography Open Database", "space_group": "P1", "cell": {"a": 6.571, "b": 7.097, "c": 13.887, "alpha": 103.48, "beta": 90.07, "gamma": 105.91}, "sites": [["C", "1a", 0, 0, 0], ["C", "1a", 0.0003, 0.2195, 0.0523], ["C", "1a", 0.0027, 0.2416, 0.1625], ["C", "1a", 0.0489, 0.0394, 0.658], ["C", "1a", 0.1476, 0.6719, 0.8288], ["C", "1a", 0.2211, 0.9843, 0.0268], ["C", "1a", 0.3535, 0.6012, 0.5275], ["C", "1a", 0.5462, 0.7979, 0.2841], ["C", "1a", 0.5686, 0.0167, 0.3272], ["C", "1a", 0.5937, 0.476, 0.8153], ["C", "1a", 0.595, 0.7487, 0.1749], ["C", "1a", 0.696, 0.805, 0.5893], ["C", "1a", 0.7312, 0.3783, 0.3277], ["C", "1a", 0.7635, 0.605, 0.8681], ["C", "1a", 0.769, 0.1695, 0.3075], ["C", "1a", 0.7736, 0.0211, 0.853], ["C", "1a", 0.7903, 0.6319, 0.9784], ["C", "1a", 0.8103, 0.88, 0.1523], ["C", "1a", 0.8115, 0.1045, 0.197], ["C", "1a", 0.813, 0.8506, 0.0374], ["C", "1a", 0.8485, 0.8949, 0.6816], ["C", "1a", 0.8965, 0.7206, 0.7147], ["C", "1a", 0.9451, 0.1779, 0.3839], ["C", "1a", 0.9447, 0.7409, 0.8253], ["C", "1a", 0.9649, 0.9641, 0.8852], ["C", "1a", 0.9891, 0.8208, 0.198], ["H", "1a", 0.0066, 0.6989, 0.156], ["H", "1a", 0.0153, 0.1538, 0.6436], ["H", "1a", 0.0775, 0.264, 0.3711], ["H", "1a", 0.0902, 0.0514, 0.8635], ["H", "1a", 0.1071, 0.9714, 0.6014], ["H", "1a", 0.1189, 0.9273, 0.2044], ["H", "1a", 0.1296, 0.5457, 0.7809], ["H", "1a", 0.1508, 0.0841, 0.714], ["H", "1a", 0.1731, 0.6551, 0.894], ["H", "1a", 0.214, 0.8455, 0.022], ["H", "1a", 0.2234, 0.5323, 0.5509], ["H", "1a", 0.2664, 0.4064, 0.0716], ["H", "1a", 0.2662, 0.7719, 0.8137], ["H", "1a", 0.2677, 0.0618, 0.0934], ["H", "1a", 0.3195, 0.0358, 0.9818], ["H", "1a", 0.3274, 0.6967, 0.4936], ["H", "1a", 0.4022, 0.7208, 0.2905], ["H", "1a", 0.408, 0.5048, 0.4826], ["H", "1a", 0.4833, 0.766, 0.1351], ["H", "1a", 0.4879, 0.3996, 0.8463], ["H", "1a", 0.58, 0.4615, 0.7471], ["H", "1a", 0.5936, 0.6079, 0.155], ["H", "1a", 0.6183, 0.3749, 0.2828], ["H", "1a", 0.6408, 0.7549, 0.3224], ["H", "1a", 0.6686, 0.5419, 0.9995], ["H", "1a", 0.6847, 0.8809, 0.0175], ["H", "1a", 0.6904, 0.1194, 0.1612], ["H", "1a", 0.6931, 0.415, 0.3948], ["H", "1a", 0.8583, 0.4759, 0.3182], ["H", "1a", 0.8687, 0.2418, 0.0305], ["H", "1a", 0.9088, 0.2305, 0.4497], ["H", "1a", 0.9153, 0.5938, 0.9938], ["H", "1a", 0.9537, 0.7991, 0.2624], ["H", "1a", 0.9582, 0.0444, 0.3783], ["O", "1a", 0.151, 0.3622, 0.2164], ["O", "1a", 0.1739, 0.3642, 0.0265], ["O", "1a", 0.4357, 0.0697, 0.3784], ["O", "1a", 0.508, 0.7072, 0.6115], ["O", "1a", 0.6515, 0.0853, 0.9049], ["O", "1a", 0.7349, 0.9978, 0.7548], ["O", "1a", 0.7441, 0.813, 0.5074], ["O", "1a", 0.904, 0.5741, 0.652]]}}, "measured": ["Measured at 298 K: a = 6.571 Å, b = 7.097 Å, c = 13.887 Å, α = 103.48°, β = 90.07° and γ = 105.91° (Qi et al., Journal of natural products, 2018; COD 1553348). The relaxed volume is 7.0% smaller. In the measured cell, the relaxed fractional coordinates put the farthest atom 0.87 Å from its measured place."], "notes_on_the_results": {"notes": ["DFT reaches this structure both by itself and after a learned potential has taken the relaxation's first steps. No distortion of lower symmetry was looked for, except any that an order of spins or orbitals brings, so the crystal may be unstable against one.", "The crystal's relaxation moved far from the starting structure.", "Its volume ends 7% smaller than in the measured structure from which it began. The calculation leaves out thermal and zero-point expansion.", "The strongest bonds, judged by their lengths, form separate C₂₆H₃₄O₈ groups, and the shortest contact between those is H–H at 2.10 Å. Between atoms other than H it is C–O at 3.12 Å.", "No moments survive from a start with parallel spins.", "The band gap is direct, at the zone-boundary point k = (0, 0.5, 0). The conduction bands are as low at the zone-boundary point k = (0.5, −0.5, 0), to within 0.01 eV. Here k is in the reciprocal axes of the conventional cell."]}, "run_times": {"relaxation_and_ground_state": ["The learned potential PET-MAD, first guess at the structure, which DFT may not use (68 atoms): 51 s on 4 vCPUs (Intel Xeon).", "r²SCAN+rVV10 single point, 2 runs (68 atoms, 18 k-points, spin-polarised): 18 to 34 s each on 16 vCPUs.", "r²SCAN+rVV10 relaxation, 5 runs (68 atoms): from 13 s (16 k-points, 6 steps) to 91 s (18 k-points, 15 steps) on 16 vCPUs, summing to 4.0 min.", "r²SCAN+rVV10 single point with band energies, 2 runs (68 atoms, 24 k-points): 42 s (bands at 111 k-points) and 51 s (bands at 61 k-points) on 16 vCPUs.", "Together these used 1.8 vCPU-hours."]}}